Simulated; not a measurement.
{"formula": "Co6RhPt", "space_group": "P4/mmm", "property": "relaxed structure and formation energy", "method": {"name": "r²SCAN", "program": "dft", "known_error": "On magnetic metals in our tests, it missed measured formation enthalpies by 0.08 eV per atom and volumes by 2% on average. Its competing phases and elements may have used any of our builds. Put on one zero, their energies agreed within 0.13 meV per atom in nine of ten, but about one magnetic run in fifty ended in another state."}, "notes": ["A learned potential took the relaxation's first steps, and DFT finished it. No distortion of lower symmetry was looked for, except any that an order of spins or orbitals brings, so the crystal may be unstable against one.", "The values with spin–orbit coupling rest on a further run, with no atom moved and the spins started along c. All the others leave it out.", "The hull is built from a list of measured and predicted phases of these elements, in the same method. Most of those were relaxed by a learned potential and then loosely by DFT, which in a few left the potential's cell as it was.", "In our tests the cohesive energies of 22 transition metals missed by 0.4 eV per atom on average, and a compound carries its elements' errors in proportion.", "The states at the Fermi level are averaged over about 0.1 eV.", "A label such as Co1 counts that element's sites, in the structure's order.", "The formation energy is relative to ferromagnetic fcc Co (lower in r²SCAN than its usual form), fcc Rh and fcc Pt.", "Our list of phases has no other structure of this formula, so none was compared.", "r²SCAN puts the magnetic metals Cr, Fe and Co too low in energy beside many of their compounds, so one that has been made can seem unstable, most of all where that element is among its competing phases. In our tests, the formation energies of CoSb, Co₂P, Zr₂Co, HfCo₂, FeGe, FeSi and Cr₃Si lay about 0.1 to 0.2 eV per atom above measured ones, but those of Pt's alloys with Cr or Fe (CrPt₃, FePt, FePt₃ and Fe₃Pt) lay about as far below.", "The magnetic orders were compared without spin–orbit coupling, which is strong on Rh, and can change which is lowest.", "r²SCAN can give a metal moments that are too large, or that the real one lacks, and can choose the wrong order."], "structure": {"cell": {"a": 3.638, "c": 7.292}, "sites": [["Co", "1a", 0, 0, 0], ["Co", "1b", 0, 0, 0.5], ["Co", "4i", 0, 0.5, 0.2464], ["Rh", "1c", 0.5, 0.5, 0], ["Pt", "1d", 0.5, 0.5, 0.5]], "relaxed_in": "r²SCAN", "before_relaxation": {"source": "a guess, made by putting other elements into another crystal's structure, and relaxing or resizing it with learned potentials", "space_group": "P4/mmm", "cell": {"a": 3.636, "c": 7.265}, "sites": [["Co", "1a", 0, 0, 0], ["Co", "1b", 0, 0, 0.5], ["Co", "4i", 0, 0.5, 0.2477], ["Rh", "1c", 0.5, 0.5, 0], ["Pt", "1d", 0.5, 0.5, 0.5]]}}, "values": {"formation_energy_eV_per_atom": -0.042, "energy_above_hull_meV_per_atom": 25, "cohesive_energy_eV_per_atom": 4.98, "band_gap_eV": 0.0, "states_at_fermi_level_per_eV_per_atom": 0.65, "unenhanced_sommerfeld_coefficient_mJ_per_K2_per_mol_of_atoms": 1.52, "density_g_per_cm3": 11.21, "volume_Å3_per_atom": 12.06, "magnetic_order": "ferromagnetic", "kind_of_order_is_decided_in_this_method": true, "net_moment_μB_per_formula_unit": 13.29, "formation_energy_with_spin_orbit_eV_per_atom": -0.039, "band_gap_with_spin_orbit_eV": 0.0, "states_at_fermi_level_with_spin_orbit_per_eV_per_atom": 0.66, "dimensions_of_bonding": 3, "is_polar": false, "nearest_neighbours_Å": {"Co–Co": 2.56, "Co–Rh": 2.56, "Co–Pt": 2.57}, "neighbours": {"Co1": "8 Co at 2.56 Å and 4 Rh at 2.57 Å [cuboctahedron]", "Co2": "4 Pt at 2.57 Å and 8 Co at 2.59 Å [cuboctahedron]", "Co3": "8 Co (2 at 2.56, 4 at 2.57 and 2 at 2.59 Å), 2 Rh at 2.56 Å and 2 Pt at 2.59 Å [cuboctahedron]", "Rh": "12 Co (8 at 2.56 and 4 at 2.57 Å) [cuboctahedron]", "Pt": "12 Co (4 at 2.57 and 8 at 2.59 Å) [cuboctahedron]"}, "shortest_distances_of_other_pairs_Å": {"Rh–Rh": 3.64, "Pt–Pt": 3.64, "Rh–Pt": 3.65}, "lowest_mixture_of_other_formulas": [{"formula": "Co3Pt", "space_group": "P6_3/mmc", "share_of_atoms": 0.5, "formation_energy_eV_per_atom": -0.117, "structure_is_from": "the Materials Project"}, {"formula": "Co7Rh6", "space_group": "R-3m", "share_of_atoms": 0.271, "formation_energy_eV_per_atom": -0.029, "structure_is_from": "our own calculations"}, {"formula": "Co", "share_of_atoms": 0.229}], "energy_above_that_mixture_meV_per_atom": 25}, "notes_on_the_results": {"notes": ["The relaxed crystal is itself among the listed phases, one built by analogy with a form of Mn₆RhPt."]}, "run_times": {"relaxation_and_ground_state": ["The learned potential PET-OMat, first guess at the structure, which DFT may not use (8 atoms): 8 s on 4 vCPUs (AMD EPYC).", "r²SCAN single point, 15 runs (8 atoms): from 13 s (100 k-points, spin-polarised) to 70 s (486 k-points, spin-polarised, light settings) on 4 vCPUs (Intel Xeon), summing to 8.7 min.", "r²SCAN single point, 8 runs (16 atoms, spin-polarised): from 20 s (256 k-points, light settings) to 2.6 min (450 k-points) on 16 vCPUs, summing to 9.1 min.", "r²SCAN relaxation, 5 runs (spin-polarised): from 20 s (8 atoms, 384 k-points, 7 steps) to 2.9 min (16 atoms, 192 k-points, 14 steps) on 16 vCPUs (Intel Xeon), summing to 7.5 min.", "r²SCAN single point (8 atoms, 486 k-points, spin-polarised, light settings): 7.6 min on 4 vCPUs (Intel Xeon).", "r²SCAN single point with band energies (8 atoms, 968 k-points, bands at 214 k-points, spin-polarised): 39 s on 16 vCPUs (Intel Xeon).", "r²SCAN single point with density of states (8 atoms, 216 k-points, 1,728-point k-mesh for the density of states, spin-polarised): 25 s on 16 vCPUs (Intel Xeon).", "r²SCAN+SOC single point with density of states (8 atoms, 216 k-points, 1,728-point k-mesh for the density of states): 45 s on 16 vCPUs (Intel Xeon).", "Together these used 6.0 vCPU-hours."]}}